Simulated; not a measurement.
{"formula": "MnCoNiSb", "space_group": "F-43m", "property": "optical response and colour of a metal", "method": {"name": "r²SCAN", "program": "dft", "known_error": "In our tests on 21 metals, its reflectance near 633 nm missed the measured one by 4 percentage points in the median, but by 19 to 28 in copper, TiN and AuAl₂, and in an earlier test by 38 in VN."}, "notes": ["The spectrum is that of independent particles, without local fields or spin–orbit coupling. The free electrons' damping isn't calculated, but taken as 0.1 eV. The transitions between bands are smeared by 0.1 eV, and their lifetimes, which would smooth peaks and dips, are left out.", "A reflectance is a flat surface's at normal incidence, and the colour is that of its mirror reflection in daylight. They and ε are means over polarisations. The film is free-standing and has that mean ε, and the sunlight is AM1.5G. The sphere is far smaller than the wavelength, and a value for a range is a mean over photon energy. The dip is the lowest clear local minimum from 390 to 750 nm, and its place is only rough.", "These are the figures of the magnetic order that is given, and can change much with that order. The plasma energy and colour can be far off if the moments are false.", "The lowest plasmon is taken as the first energy at which ε₁ rises through zero with an ε₂ under 2, or under 5 if that zero is sharp. The strongest peak of energy loss can lie far higher. Over 8 eV ε₁ often grazes zero, so the plasmon can be many eV wide, and another zero could have counted. Its energy hasn't been tested against measurement.", "The remaining notes are on the crystal's structure and ground state.", "r²SCAN puts the magnetic metals Cr, Fe and Co too low in energy beside many of their compounds, so one that has been made can seem unstable, most of all where that element is among its competing phases.", "r²SCAN can give a metal moments that are too large, or that the real one lacks, and can choose the wrong order."], "structure": {"cell": {"a": 6.058}, "sites": [["Mn", "4a", 0, 0, 0], ["Co", "4c", 0.25, 0.25, 0.25], ["Ni", "4d", 0.75, 0.75, 0.75], ["Sb", "4b", 0.5, 0.5, 0.5]], "relaxed_in": "r²SCAN", "starting_structure": "a calculated one from the Open Quantum Materials Database"}, "values": {"unscreened_plasma_energy_of_free_electrons_eV": 4.87, "lowest_plasmon_eV": 19.04, "interband_onset_eV": null, "reflectance_percent": {"450 nm": 45, "550 nm": 51, "633 nm": 54, "650 nm": 54}, "permittivity_at_633_nm": {"ε1": 7.2, "ε2": 26}, "dip_in_reflectance": {"wavelength_nm": 460, "reflectance_percent": 45}, "interband_ε2": {"0.5 eV": 35, "0.75 eV": 13, "1 eV": 9.5, "1.25 eV": 11, "1.5 eV": 9.9, "2 eV": 26, "3 eV": 16, "5 eV": 7.7}, "colour_CIELAB": {"L*": 77, "a*": 4, "b*": 6, "C*": 7}, "sunlight_absorbed_by_an_opaque_piece_percent": 48, "daylight_through_a_10_nm_film_percent": 24, "absorption_of_a_small_sphere_in_water_um2_per_um3": {"400 to 700 nm": 12, "700 to 1350 nm": 7.0}, "mean_interband_ε2_from_800_to_2500_nm": 12}, "ground_state": {"method": "r²SCAN", "program": "dft", "energy_above_hull_meV_per_atom": 171, "magnetic_order": "ferromagnetic"}, "notes_on_the_results": {"notes": ["The mean ε₁ first rises through zero at 1.14 eV, but with an ε₂ of 12 that is too damped to count as a plasmon. The lowest zero that is sharp, or has little loss, is the plasmon at 19.04 eV.", "Up to 8 eV, the mean ε₂ of the transitions between bands has local peaks of 26 at 2.0 eV, 19 at 3.3 eV and 9.5 at 7.3 eV. It is already over 1 at 0.3 eV, the lowest energy that is looked at, so no onset is given. A clear window, in which it stays under 1 just above the plasmon, is looked for only where the plasmon lies under 5 eV.", "Between 0.5 and 5 eV, a small sphere of it in water absorbs with its most prominent peak at 1.08 eV, where its cross-section for each volume is 10 μm² per μm³ and ε is −3.1 + 11i. By 5 eV that cross-section has risen further, to 65. The sphere's plasmon needs ε₁ near −3.5 and a small ε₂."]}, "run_times": {"this_property": ["r²SCAN single point with independent-particle optics (4 atoms, 16×16×16 k-mesh, 69 bands, k·p interpolation between the k-points, spin-polarised): 2.5 min on 4 vCPUs (Intel Xeon)."]}}